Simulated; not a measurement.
{"formula": "C10H14MnO12", "space_group": "C2/c", "property": "relaxed structure and formation energy", "method": {"name": "r²SCAN+U+rVV10 (U = 1.7 eV on Mn)", "program": "dft", "known_error": "On molecular and organic crystals with hydrogen in our tests, none with a Hubbard U, it put 14 formation energies 0.1 eV per atom below their measured enthalpies, and made volumes 5% too small, on average. Its competing phases and elements may have used any of our builds. Put on one zero, their energies agreed within 0.13 meV per atom in nine of ten, but about one magnetic run in fifty ended in another state."}, "notes": ["The hull is built from a list of measured and predicted phases of these elements, in the same method. Most of those were relaxed by a learned potential and then loosely by DFT, which in a few left the potential's cell as it was.", "The energies of the metals with a U, and of O₂, F₂ and Cl₂, each have a shift that is fitted to measured formation enthalpies.", "The formation energy leaves out zero-point energy, which matters with so much hydrogen.", "An organic compound can lie far above the hull and still keep, since its bonds change only over high barriers.", "The groups are judged by their atoms' distances, and leave out bonds to metals.", "A label such as H1 counts that element's sites, in the structure's order.", "The formation energy is relative to Mn's fitted energy, H₂ molecules, graphite and O₂'s fitted energy.", "Our list of phases has no other structure of this formula, so none was compared.", "In our tests on oxides of divalent Mn or Ni, the gap in r²SCAN with a U was mostly too narrow, by up to 1.8 eV.", "r²SCAN+U+rVV10 can choose the wrong magnetic order, or give one to a crystal that really has none."], "caution": "Some of these results are doubtful; see the notes after them.", "values": {"formation_energy_eV_per_atom": -0.734, "energy_above_hull_meV_per_atom": 245, "band_gap_eV": 2.71, "gap_is_direct": true, "least_direct_gap_eV": 2.71, "density_g_per_cm3": 1.9, "volume_Å3_per_atom": 9.0, "magnetic_order": "ferromagnetic", "kind_of_order_is_decided_in_this_method": false, "net_moment_μB_per_formula_unit": 5.0, "covalent_groups_of_non_metals_per_formula_unit": {"C5H3O4": 2, "H2O": 4}, "dimensions_of_bonding": 0, "is_polar": false, "nearest_neighbours_Å": {"H–O": 0.97, "H–C": 1.08, "C–O": 1.23, "Mn–O": 2.15}, "neighbours": {"Mn": "6 O (2 at 2.15, 2 at 2.16 and 2 at 2.20 Å) [MnO₆ octahedron, angles 87 to 97°]", "H1, H5 and H7": "1 C at 1.08 to 1.09 Å", "H2, H3 and H6": "1 O at 0.97 to 0.98 Å, facing 1 O at 1.79 to 1.91 Å (O–H···O 147 to 164°)", "H4": "1 O at 0.99 Å, facing 1 O at 1.73 Å (O–H···O 176°)", "C1, C2, C3 and C4": "1 O at 1.23 to 1.30 Å and 2 C at 1.44 to 1.50 Å", "C5": "3 H (1 at 1.08 and 2 at 1.09 Å) and 1 O at 1.46 Å", "O1": "1 C at 1.24 Å and 1 Mn at 2.15 Å (C–O–Mn 131°)", "O2 and O5": "2 H at 0.97 to 0.99 Å (104 to 110° apart) and 1 Mn at 2.16 to 2.20 Å", "O3 and O6": "1 C at 1.23 to 1.25 Å", "O4": "2 C at 1.30 and 1.46 Å (119° apart)"}, "lowest_mixture_of_other_formulas": [{"formula": "H2O", "space_group": "R-3", "share_of_atoms": 0.568, "formation_energy_eV_per_atom": -1.085, "structure_is_from": "the Materials Project"}, {"formula": "C", "share_of_atoms": 0.216}, {"formula": "MnCO3", "space_group": "R-3c", "share_of_atoms": 0.135, "formation_energy_eV_per_atom": -1.842, "structure_is_from": "the Materials Project"}, {"formula": "CO2", "space_group": "Pa-3", "share_of_atoms": 0.081, "formation_energy_eV_per_atom": -1.419, "structure_is_from": "the Materials Project"}], "energy_above_that_mixture_meV_per_atom": 245}, "structure": {"cell": {"a": 11.775, "b": 12.903, "c": 8.816, "beta": 95.88}, "sites": [["Mn", "4e", 0, 0.1538, 0.25], ["H", "8f", 0.1202, 0.4909, 0.2172], ["H", "8f", 0.1065, 0.0431, 0.0357], ["H", "8f", 0.106, 0.0287, 0.6828], ["H", "8f", 0.1356, 0.2121, 0.5184], ["H", "8f", 0.0702, 0.4, 0.3496], ["H", "8f", 0.2068, 0.1498, 0.4111], ["H", "8f", 0.2192, 0.4206, 0.3452], ["C", "8f", 0.1109, 0.2806, 1.0038], ["C", "8f", 0.1221, 0.2108, 0.8716], ["C", "8f", 0.1299, 0.3681, 0.9092], ["C", "8f", 0.14, 0.3041, 0.7762], ["C", "8f", 0.1354, 0.4564, 0.3299], ["O", "8f", 0.091, 0.2716, 0.1389], ["O", "8f", 0.1052, 0.0426, 0.1462], ["O", "8f", 0.1173, 0.1166, 0.8495], ["O", "8f", 0.1303, 0.465, 0.9474], ["O", "8f", 0.1311, 0.1527, 0.4474], ["O", "8f", 0.154, 0.3181, 0.6396]], "relaxed_in": "r²SCAN+U+rVV10 (U = 1.7 eV on Mn)", "before_relaxation": {"source": "a measured one from the Crystallography Open Database", "space_group": "C2/c", "cell": {"a": 12.565, "b": 13.214, "c": 8.859, "beta": 97.09}, "sites": [["Mn", "4e", 0, 0.157, 0.25], ["H", "8f", 0.088, 0.4792, 0.2305], ["H", "8f", 0.0966, 0.0349, 0.0455], ["H", "8f", 0.0976, 0.0239, 0.6726], ["H", "8f", 0.1383, 0.2038, 0.5068], ["H", "8f", 0.1403, 0.403, 0.3535], ["H", "8f", 0.1993, 0.1535, 0.4082], ["H", "8f", 0.2116, 0.4838, 0.2839], ["C", "8f", 0.1025, 0.279, 0.9978], ["C", "8f", 0.1205, 0.2085, 0.8726], ["C", "8f", 0.1238, 0.362, 0.9029], ["C", "8f", 0.1411, 0.2977, 0.7776], ["C", "8f", 0.1425, 0.471, 0.3156], ["O", "8f", 0.0773, 0.2707, 0.1285], ["O", "8f", 0.088, 0.0412, 0.1444], ["O", "8f", 0.1178, 0.117, 0.8538], ["O", "8f", 0.1237, 0.4586, 0.9343], ["O", "8f", 0.1332, 0.1537, 0.4373], ["O", "8f", 0.1616, 0.3099, 0.6448]]}}, "measured": ["The calculation began from the structure of COD 4322183 (Inorganic Chemistry, 1999, doi:10.1021/ic990199k)."], "notes_on_the_results": {"notes": ["DFT reaches this structure both by itself and after a learned potential has taken the relaxation's first steps. No distortion of lower symmetry was looked for, except any that an order of spins or orbitals brings, so the crystal may be unstable against one.", "Another state ties with parallel spins, which are shown by convention.", "The lowest orders that were compared lie within 1 meV per magnetic atom of each other, so in this method the crystal would order only below about 10 K, if at all, unless other pairs of spins couple more strongly.", "Its volume ends 9% smaller and its cell's a ends 6% shorter than in the measured structure from which it began. The calculation leaves out thermal and zero-point expansion.", "The strongest bonds, judged by their lengths, form separate MnH₁₄C₁₀O₁₂ groups, and the shortest contact between those is H–O at 1.73 Å. Between atoms other than H it is O–O at 2.72 Å.", "The magnetic order is undecided, since the lowest states are too close to rank with confidence.", "Occupations of the d shells' natural orbitals, out of 1 for each spin, with U = 1.7 eV on Mn: Mn, majority 1.00 × 3, 0.99 × 2 and minority 0.08 × 2, 0.02 × 2, 0.01.", "The band gap is direct, at a point near k = (0, 0.44, 0). Both edges of the gap belong to the majority spin. The valence bands are as high at the zone-boundary point k = (0.5, 0.5, 0), to within 0.01 eV. The conduction bands are as low at Γ, to within 0.01 eV. Here k is in the reciprocal axes of the conventional cell."]}, "run_times": {"relaxation_and_ground_state": ["The learned potential PET-OMat, first guess at the structure, which DFT may not use (74 atoms): 35 s on 4 vCPUs (AMD EPYC).", "r²SCAN+U+rVV10 single point, 13 runs (spin-polarised): from 8 s (74 atoms, 12 k-points, light settings) to 40 s (148 atoms, 8 k-points, light settings) on 16 vCPUs, summing to 4.0 min.", "r²SCAN+U+rVV10 relaxation, 6 runs (74 atoms, spin-polarised): from 15 s (12 k-points, 2 steps) to 2.8 min (75 k-points, 2 steps) on 16 vCPUs, summing to 6.2 min.", "r²SCAN+U+rVV10 single point with band energies, 2 runs (74 atoms, 75 k-points, spin-polarised): 49 s (bands at 48 k-points) and 54 s (bands at 50 k-points) on 16 vCPUs (AMD EPYC).", "Together these used 3.2 vCPU-hours."]}}